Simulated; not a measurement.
{"formula": "AgIrF7", "space_group": "Pnma", "property": "refractive index and optical absorption", "method": {"name": "r²SCAN by independent particles, moved to HSE06's gap, without excitons, local fields, phonons or spin–orbit coupling", "program": "dft", "known_error": "We have no test on magnets, and in our tests on 54 other crystals with direct gaps over 1.2 eV, it missed the refractive index measured below the gap by 3% on average."}, "notes": ["Spin–orbit coupling, which is left out, may change the gap and this spectrum.", "The onsets share the error of HSE06's gap. In our one test on a magnet of a 4d or 5d metal HSE06's gap was about 2 eV wider than the measured one, and in 44 magnetic insulators of 3d metals it missed by 0.7 eV on average.", "Coordinates of k are in the reciprocal axes of the conventional cell.", "The remaining notes are on the crystal's structure and ground state.", "The magnetic orders were compared without spin–orbit coupling, which is strong on Ir, and can change which is lowest.", "r²SCAN can choose the wrong magnetic order, or give one to a crystal that really has none."], "caution": "Some of these results are doubtful; see the notes after them.", "values": {"refractive_index_at_long_wavelengths": 2.23, "electronic_permittivity": 5.05, "refractive_index_at_589_nm": 2.97, "refractive_index_at_589_nm_by_polarisation": {"along a": 6.03, "along b": 1.7, "along c": 1.17}, "birefringence_at_long_wavelengths": 0.661, "birefringence_at_589_nm": 4.861, "abbe_number": null, "onset_of_direct_absorption_at_1_per_μm_eV": 1.57, "onset_above_band_gap_eV": 0.01, "onset_of_direct_absorption_at_10_per_μm_eV": 1.66, "direct_absorption_at_589_nm_per_μm": 36, "efficiency_of_an_ideal_solar_cell_0.5_μm_thick_by_direct_absorption_percent": 30.7}, "structure": {"cell": {"a": 7.891, "b": 7.078, "c": 10.386}, "sites": [["Ag", "4c", 0.1495, 0.25, 0.245], ["Ir", "4c", 0.3057, 0.25, 0.5587], ["F", "4c", 0.0208, 0.25, 0.0154], ["F", "4c", 0.0946, 0.25, 0.6318], ["F", "4c", 0.401, 0.25, 0.2039], ["F", "8d", 0.1189, 0.5657, 0.1793], ["F", "8d", 0.2352, 0.0674, 0.4365]], "relaxed_in": "r²SCAN", "starting_structure": "a measured one from the Crystallography Open Database"}, "ground_state": {"method": "r²SCAN", "program": "dft", "energy_above_hull_meV_per_atom": 7, "magnetic_order": "antiferromagnetic"}, "notes_on_the_results": {"notes": ["Every transition is moved up by 1.37 eV, which makes the least direct gap 1.57 eV, as in HSE06. That is also its band gap, to within 0.02 eV.", "The transition across r²SCAN's least direct gap, at the zone-boundary point k = (0.5, 0, 0), is weak: its Kane energy 2|p|²/m is 0.16 eV, as a mean over polarisations (0.00 along a, 0.00 along b and 0.49 along c). No transition at that point up to 3.0 eV higher has a mean Kane energy of 1 eV. But absorption is strong just above that gap, so the transition across the least direct gap doesn't describe the edge.", "The polarisations' onsets lie close together: their spread, from where one reaches 1 per μm to where all do, is 0.07 eV.", "Up to 9 eV, the mean ε₂, smoothed, has peaks of 11 at 2.1 eV, 1.3 at 3.5 eV, 3.9 at 5.5 eV and 1.6 at 6.8 eV.", "Light of 589 nm lies above the direct gap, so the index there is the real part of a complex one, which we haven't tested and which can change fast with the wavelength. The mean index doesn't rise from 656 nm to 486, where it is 3.38 and 0.97, so it has no Abbe number.", "The mean indices, the absorption, its onsets and the efficiency are from n and k averaged over the three principal polarisations, whose permittivities are the eigenvalues of the complex tensor. The electronic permittivity is the mean of those eigenvalues in the static limit, and so needn't be the mean index squared. At 589 nm the three polarisations have indices of 1.17, 1.70 and 6.03, and coefficients 4πk/λ of 55, 23 and 31 per μm. Where the polarisations differ much, a real film or powder can be far from their mean, depending on its grains' size and orientation. Strong transitions at lower photon energies push at least one polarisation's ε₁ near or below zero there. Local fields and those transitions' lifetimes would move and weaken that resonance, so the values at this wavelength are only rough.", "Sunlight (AM1.5G) offers 27.0 mA/cm² above the band gap of 1.56 eV, of which a film 500 nm thick on a mirror, with no reflection at its front, absorbs 26.5. With only the radiative loss of a perfect absorber with that gap, a film's efficiency would be 30.7%. That is as uncertain as the absorption near the edge.", "The shift exceeds the gap that it corrects, so the strength of the absorption near the edge is uncertain. Where that absorption is strong, the index is uncertain too, even at long wavelengths. In a magnet one shift for all transitions is crude, and those within an ion's own shell, which colour many such crystals, are missing. If p, d or f levels of Ir form a band edge, spin–orbit coupling mixes them, which can brighten a weak or forbidden transition, though not one that parity forbids.", "The remaining notes are on the crystal's structure and ground state.", "The ground state's band edges weren't searched for again with spin–orbit coupling, so its gap with that may be too wide.", "Without a U, the gap in r²SCAN of a compound with moments on an open d shell can be several times too narrow."]}, "run_times": {"this_property": ["HSE06 single point with band energies (36 atoms, 18 k-points, bands at 8 k-points, spin-polarised): 3.0 min on 32 vCPUs (AMD EPYC).", "r²SCAN single point with independent-particle optics, 2 runs (36 atoms, 72 k-points, spin-polarised): 2.1 min (1 k-point for the optics, 62 empty bands) and 56 min (139 empty bands) on 16 vCPUs (AMD EPYC).", "Together these used 17 vCPU-hours."]}}